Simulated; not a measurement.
{"formula": "(NH4)2TiP4O13", "space_group": "P-1", "property": "band gap under pressure", "method": {"name": "r²SCAN+rVV10, from cells of slightly less and more volume with the shape and atoms relaxed, at 0 K", "program": "dft", "known_error": "In our tests of r²SCAN on nine mostly stiff crystals without moments, the gap's dE/d ln V was on average 1.0 eV from the measured one and its dE/dP 7 meV per GPa, though a soft crystal's error per GPa can be many times that."}, "notes": ["Its molecules, chains or layers are only weakly bound to one another, so the modulus, and any slope per GPa, is rough.", "The remaining notes are on the crystal's structure and ground state.", "In a wide-gap oxide of Ti, V, Nb, Ta, Mo or W, the gap in r²SCAN+rVV10 is typically 0 to 15% below the measured edge of absorption, by our tests."], "structure": {"cell": {"a": 5.052, "b": 7.901, "c": 14.753, "alpha": 83.38, "beta": 83.65, "gamma": 80.92}, "sites": [["N", "2i", 0.1795, 0.2377, 0.4943], ["N", "2i", 0.2392, 0.1659, 0.9658], ["H", "2i", 0.2377, 0.1146, 0.5247], ["H", "2i", 0.2141, 0.2454, 0.9068], ["H", "2i", -0.0134, 0.2851, 0.5201], ["H", "2i", 0.1894, 0.2348, 0.4251], ["H", "2i", 0.2678, 0.0396, 0.9509], ["H", "2i", 0.0646, 0.1855, 0.0093], ["H", "2i", 0.3202, 0.3095, 0.5088], ["H", "2i", 0.4032, 0.1876, 0.9962], ["Ti", "2i", 0.0473, 0.4417, 0.2395], ["P", "2i", 0.1812, 0.8311, 0.212], ["P", "2i", 0.1839, 0.9128, 0.6888], ["P", "2i", 0.3875, 0.7214, 0.8577], ["P", "2i", 0.4762, 0.5961, 0.344], ["O", "2i", 0.0235, 0.2107, 0.2992], ["O", "2i", 0.0237, 0.0996, 0.7046], ["O", "2i", 0.0643, 0.6774, 0.1866], ["O", "2i", 0.2263, 0.5832, 0.8367], ["O", "2i", 0.2218, 0.4661, 0.6647], ["O", "2i", 0.2328, 0.9645, 0.1376], ["O", "2i", 0.2897, 0.8011, 0.9444], ["O", "2i", 0.3254, 0.4589, 0.3147], ["O", "2i", 0.3141, 0.3518, 0.1459], ["O", "2i", 0.3465, 0.9266, 0.6001], ["O", "2i", 0.3617, 0.8699, 0.7727], ["O", "2i", 0.367, 0.6581, 0.4336], ["O", "2i", 0.4429, 0.754, 0.2619]], "relaxed_in": "r²SCAN+rVV10", "starting_structure": "a calculated one from the Materials Project"}, "values": {"gap_slope_with_pressure_meV_per_GPa": 39.5, "gap_slope_with_log_volume_eV": -1.08, "least_direct_gap_slope_with_log_volume_eV": -1.06, "hydrostatic_bulk_modulus_GPa": 27.4}, "ground_state": {"method": "r²SCAN+rVV10", "program": "dft", "energy_above_hull_meV_per_atom": 0, "band_gap_eV": 3.47, "magnetic_order": "none"}, "notes_on_the_results": {"notes": ["With 2% less and more volume (steps of 0.02 in ln V), and the shape and atoms relaxed, the pressure changes by +0.58 and −0.52 GPa, which is a bulk modulus of 27.4 GPa. Each 1% of volume changes a by 0.15%, b by 0.29% and c by 0.53%, and the angles too.", "The r²SCAN+rVV10 gap changes by +22 meV when squeezed and by −21 meV when stretched, so dE/d ln V is −1.08 eV and dE/dP is 39.5 meV per GPa.", "The least direct gap changes by +22 meV when squeezed and by −21 meV when stretched, so its dE/d ln V is −1.06 eV and its dE/dP is 38.6 meV per GPa."]}, "run_times": {"this_property": ["r²SCAN+rVV10 relaxation in a fixed cell, 11 runs (56 atoms, 80 k-points): from 28 s (2 steps) to 4.9 min (8 steps) on 16 vCPUs, summing to 20 min.", "r²SCAN+rVV10 single point with band energies, 3 runs (56 atoms, 20 k-points, bands at 40 k-points): 12 to 26 s each on 16 vCPUs, summing to 61 s.", "Together these used 5.5 vCPU-hours."]}}